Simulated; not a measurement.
{"series": "A molecule breaks one of a surface atom's bonds (the proton's relay: none; the surface: β-Si₃N₄(0001) with 6.0 NH₂ and 6.0 NH per nm²; the site: 1; the bond: to *N (a back bond); the atom's end groups: F₂; the atom's bonds to the solid: 2; the earlier steps: 1 × HF; the reacting element: Ge)", "what_changes": "the etchant", "about": "These values are gathered from the members' own records, and the series may have further members that aren't given here. A pair of members is compared in the methods that have both. The methods disagree on it if two put it in opposite orders, each by more than any stated margin, and it's otherwise too close to tell if one is within that margin. Signs are counted likewise. A percentage is null where the mean size is within the margin. Agreement between methods doesn't show that they're right.", "quantities": [{"quantity": "the adsorption energy, in eV", "methods_and_checks": ["Plane-wave PAW DFT on slabs in VASP 6.6.1, with no zero-point terms. A learned potential proposed the structures, r²SCAN+rVV10 converged them, and any other method is a single point on those. Where 17 saddles from the same search were set against experiments, mostly for small molecules on silicon and metals, r²SCAN+rVV10's energy from the gas was off by 0.38 eV on average (70% of their mean size), and too low in 16. Against seven measured activation energies of eliminations from silanes, halodisilanes and germanes in the gas, r²SCAN+rVV10 with zero-point terms was off by 0.18 eV on average (8%), and missed our mark on the changes between like reactions (0.28 eV off, or about 100% of their mean size). On those molecules ωB97M-V (7%) and CCSD(T) (5%) met our marks. The highest step of one atom's removal didn't predict the measured activation energies of eight whole etches of Si and SiO₂, and missed our mark. Three of those, all by halogens or their atoms, had a stage for which no path to a stable product was found, and the other five were off by 0.8 eV on average (about 80%). These checks, and any counts of repeated searches, are from calculations in our DFT code, another code. The quickest 26 of 28 steps that were searched afresh in both codes had the same sort of outcome, though in one a search found only a part of the path. Their r²SCAN+rVV10 barriers and other energies differed by a mean 0.018 eV (under 2%), and by at most 0.05 eV but for two reaction energies (0.13 and 0.28 eV), whose searches probably found different products. The other 2 weren't compared. RPBE has no dispersion term, so can put a state that dispersion binds, as it does a large adsorbed molecule, far too high. The methods' agreement is therefore also counted without it."], "members": [{"member": "HCl", "note": "Its own record lists a doubt. In its adsorbed complex a proton is shared or has passed to a base.", "r²SCAN+rVV10": -1.17, "HSE06-D3(BJ)": -1.22, "rev-vdW-DF2": -1.12, "RPBE": -0.67}, {"member": "H₂O", "note": "Its own record lists a doubt.", "r²SCAN+rVV10": -0.67, "HSE06-D3(BJ)": -0.62, "rev-vdW-DF2": -0.6, "RPBE": -0.25}], "agreement": {"margin": 0.03, "all methods but RPBE": {"on_each_member's_sign": {"agree": 2, "disagree": 0}, "on_each_pair's_order": {"agree": 1, "disagree": 0}}, "all methods": {"on_each_member's_sign": {"agree": 2, "disagree": 0}, "on_each_pair's_order": {"agree": 1, "disagree": 0}}, "HSE06-D3(BJ) against r²SCAN+rVV10": {"on_each_member's_sign": {"agree": 2, "disagree": 0}, "on_each_pair's_order": {"agree": 1, "disagree": 0}, "mean_difference": 0.0, "mean_absolute_difference_as_percent_of_the_mean_size": 5.4, "mean_absolute_difference_in_changes_between_members_as_percent_of_their_mean_size": 20.0}, "rev-vdW-DF2 against r²SCAN+rVV10": {"on_each_member's_sign": {"agree": 2, "disagree": 0}, "on_each_pair's_order": {"agree": 1, "disagree": 0}, "mean_difference": 0.06, "mean_absolute_difference_as_percent_of_the_mean_size": 6.5, "mean_absolute_difference_in_changes_between_members_as_percent_of_their_mean_size": 4.0}, "RPBE against r²SCAN+rVV10": {"on_each_member's_sign": {"agree": 2, "disagree": 0}, "on_each_pair's_order": {"agree": 1, "disagree": 0}, "mean_difference": 0.46, "mean_absolute_difference_as_percent_of_the_mean_size": 50.0, "mean_absolute_difference_in_changes_between_members_as_percent_of_their_mean_size": 16.0}}}]}